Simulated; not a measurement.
{"formula": "HgBeS2", "space_group": "I-42d", "property": "phonon spectrum", "method": {"name": "harmonic phonons by finite displacements in r²SCAN", "program": "The DFT code for the forces and phonopy 4.13 for the interpolation, with our own scripts for the force constants and sums", "known_error": "In our tests of r²SCAN on insulators without moments, the highest optical frequency at Γ, without any longitudinal shift, was typically 1.3% from the measured one (91 crystals) and the entropy at 298 K 1.2% (62), with nine in ten within about 6 and 4%, but one soft polar mode was 30% too low."}, "notes": ["The force constants are from frozen waves at 4 distinct wavevectors, on a superlattice that is at least 10 Å across.", "The LO–TO splitting is from Born charges and ε∞ found by perturbation theory with r²SCAN.", "The optical frequencies at Γ are without the shift of the longitudinal modes.", "The sums over the modes are given whether or not the crystal survives to each temperature, and leave out anharmonicity and thermal expansion.", "An instability between the calculated wavevectors could be missed, as could a weak one to a uniform strain.", "The Debye temperature is that of a Debye spectrum with the same mean frequency, and can lie far from the usual one, which rests on the sound waves.", "The dispersion's lines are in the reciprocal axes of the conventional cell, and run from Γ up to the wave that doubles the primitive cell. A point with * is interpolated, which is least sure for the lowest branches, and can make a real mode imaginary. At ζ = 0 the longitudinal modes have their shift for that direction.", "Wavevectors q are in the reciprocal axes of the conventional cell.", "The values leave out spin–orbit coupling.", "The remaining notes are on the crystal's structure and ground state.", "The gap in r²SCAN is typically 20 to 30% too narrow, by our tests."], "values": {"has_imaginary_modes": false, "highest_frequency_cm-1": 567, "optical_frequencies_at_gamma_cm-1": [46, 46, 55, 64, 140, 140, 258, 258, 279, 279, 283, 285, 295, 301, 338, 471, 471, 504, 517, 517, 522], "highest_longitudinal_frequency_at_gamma_cm-1": 567, "frequencies_at_zone_boundary_cm-1": {"q = (1/2, 0, 1/2)": [31, 43, 43, 61, 61, 73, 147, 185, 208, 224, 229, 240, 256, 277, 297, 305, 309, 330, 472, 497, 508, 512, 517, 552], "q = (1/2, 1/2, 0)": [33, 33, 48, 48, 57, 57, 171, 171, 213, 213, 239, 239, 257, 257, 289, 289, 332, 332, 492, 492, 508, 508, 539, 539], "q = (0, 0, 1)": [35, 35, 50, 50, 55, 55, 185, 185, 221, 221, 241, 241, 254, 254, 270, 270, 323, 323, 475, 475, 536, 536, 542, 542]}, "dispersion_cm-1": {"(ζ, 0, 0)": {"ζ = 0": [0, 0, 0, 46, 47, 55, 64, 140, 165, 258, 259, 279, 283, 284, 285, 295, 301, 338, 471, 472, 504, 517, 522, 567], "ζ = 1/4*": [23, 33, 46, 48, 57, 59, 108, 155, 171, 236, 246, 258, 279, 290, 298, 299, 305, 335, 471, 480, 502, 518, 518, 563], "ζ = 1/2*": [29, 44, 44, 55, 64, 75, 161, 184, 187, 209, 238, 247, 271, 287, 291, 295, 308, 330, 474, 501, 501, 513, 516, 554], "ζ = 3/4*": [35, 42, 46, 51, 60, 64, 172, 190, 202, 227, 241, 243, 259, 265, 278, 279, 315, 325, 476, 487, 525, 527, 530, 543], "ζ = 1": [35, 35, 50, 50, 55, 55, 185, 185, 221, 221, 241, 241, 254, 254, 270, 270, 323, 323, 475, 475, 536, 536, 542, 542]}, "(ζ, ζ, 0)": {"ζ = 0": [0, 0, 0, 46, 47, 55, 64, 140, 165, 258, 259, 279, 283, 284, 285, 295, 301, 338, 471, 472, 504, 517, 522, 567], "ζ = 1/8*": [23, 24, 39, 47, 49, 56, 90, 146, 168, 249, 250, 264, 271, 293, 295, 301, 304, 337, 472, 475, 503, 517, 522, 564], "ζ = 1/4*": [30, 36, 44, 48, 59, 67, 137, 159, 181, 232, 237, 244, 263, 290, 290, 308, 313, 337, 475, 483, 503, 519, 522, 553], "ζ = 3/8*": [32, 34, 48, 52, 56, 63, 166, 168, 201, 223, 233, 235, 252, 276, 285, 301, 323, 337, 481, 494, 504, 517, 531, 543], "ζ = 1/2": [33, 33, 48, 48, 57, 57, 171, 171, 213, 213, 239, 239, 257, 257, 289, 289, 332, 332, 492, 492, 508, 508, 539, 539]}, "(0, 0, ζ)": {"ζ = 0": [0, 0, 0, 46, 46, 55, 97, 140, 140, 258, 258, 279, 279, 285, 295, 295, 301, 338, 471, 471, 517, 517, 522, 559], "ζ = 1/4*": [19, 19, 30, 46, 46, 54, 108, 145, 145, 257, 257, 275, 275, 283, 286, 297, 304, 336, 472, 472, 520, 520, 524, 558], "ζ = 1/2*": [31, 31, 44, 48, 48, 53, 139, 159, 159, 255, 255, 264, 264, 277, 277, 283, 311, 331, 473, 473, 527, 527, 529, 554], "ζ = 3/4*": [34, 34, 48, 51, 53, 53, 176, 176, 180, 248, 248, 255, 255, 257, 272, 272, 318, 327, 474, 474, 533, 533, 535, 548], "ζ = 1": [35, 35, 50, 50, 55, 55, 185, 185, 221, 221, 241, 241, 254, 254, 270, 270, 323, 323, 475, 475, 536, 536, 542, 542]}}, "density_of_states": {"bin_width_cm-1": 40, "percent_of_modes": [7, 18, 0, 3, 7, 9, 13, 13, 5, 0, 0, 4, 12, 9, 0]}, "mean_frequency_cm-1": 265, "mean_frequency_by_element_cm-1": {"Hg": 61, "Be": 467, "S": 266}, "debye_temperature_of_the_mean_frequency_K": 508, "widest_gap_cm-1": 132, "branch_groups": [{"branches": 18, "range_cm-1": [0, 339], "kinetic_energy_percent": {"S": 62, "Hg": 33}}, {"branches": 6, "range_cm-1": [471, 567], "kinetic_energy_percent": {"Be": 85, "S": 15}}], "zero_point_energy_meV_per_atom": 49.2, "vibrational_free_energy_meV_per_atom": {"50 K": 48, "100 K": 44, "200 K": 27, "298 K": 2, "600 K": -115, "1000 K": -328}, "vibrational_entropy_J_per_K_mol_atoms": {"50 K": 5.1, "100 K": 10.9, "200 K": 20.9, "298 K": 28.8, "600 K": 44.6, "1000 K": 57.0}, "isochoric_heat_capacity_J_per_K_mol_atoms": {"50 K": 6.1, "100 K": 11.1, "200 K": 18.0, "298 K": 21.1, "600 K": 23.8, "1000 K": 24.5}, "isochoric_specific_heat_at_298_K_J_per_g_K": 0.308, "mean_on_site_force_constant_N_per_m": {"Hg": 75, "Be": 123, "S": 149}, "rms_displacement_along_one_axis_at_298_K_Å": {"Hg": 0.134, "Be": 0.098, "S": 0.091}, "rms_displacement_along_one_axis_at_0_K_Å": {"Hg": 0.042, "Be": 0.069, "S": 0.049}, "rms_displacement_by_axis_at_298_K_Å": {"Hg": {"c": 0.151, "perpendicular to c": 0.124}, "Be": {"c": 0.099, "perpendicular to c": 0.098}, "S": {"c": 0.095, "perpendicular to c": 0.089}}}, "structure": {"cell": {"a": 5.481, "c": 10.228}, "sites": [["Hg", "4a", 0, 0, 0], ["Be", "4b", 0, 0, 0.5], ["S", "8d", 0.3182, 0.25, 0.125]], "relaxed_in": "r²SCAN", "starting_structure": "a calculated one from the Alexandria database"}, "ground_state": {"method": "r²SCAN", "program": "dft", "energy_above_hull_meV_per_atom": 45, "magnetic_order": "none"}, "notes_on_the_results": {"notes": ["The zone's boundary is listed only where a wave doubles the cell. The softest mode there has 97% of its kinetic energy on Hg, and moves the atoms mostly along c. Hg moves furthest."]}, "run_times": {"this_property": ["r²SCAN single point, 9 runs (8 atoms, 6×6×6 k-mesh): 11 to 29 s each on 4 vCPUs (AMD EPYC), summing to 3.4 min.", "r²SCAN single point, 23 runs (16 atoms, 108 k-points): 8 to 18 s each on 16 vCPUs, summing to 4.9 min.", "r²SCAN DFPT permittivity and Born charges with their ground state (8 atoms, 5×5×5 k-mesh, further k-points of its own for the field's response): 12 s on 16 vCPUs (AMD EPYC).", "phonopy, phonon spectrum and thermal properties from given force constants (8 atoms): 2 s on 4 vCPUs (AMD EPYC).", "phonopy, phonon density of states from given force constants (8 atoms): 2 s on 4 vCPUs (AMD EPYC).", "phonopy, phonon dispersion from given force constants (8 atoms): 2 s on 4 vCPUs (AMD EPYC).", "Together these used 96 vCPU-minutes."]}}